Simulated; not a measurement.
{"formula": "Pb4FeSb6S14", "space_group": "P2_1/c", "property": "relaxed structure and ground state", "method": {"name": "rev-vdW-DF2", "program": "VASP 6.6.1", "in_general": "The crystal is relaxed with density functional theory in VASP, a plane-wave PAW code, using rev-vdW-DF2, a nonlocal van der Waals functional, with spin. DFT starts from a learned potential's guess (PET-MAD or PET-OMat) where that lies near the starting structure, and from the starting structure too where the guess goes far. A few collinear magnetic orders are tried wherever a moment survives, and the relaxation keeps the starting symmetry unless such an order lowers it. All this is at 0 K, for perfectly ordered crystals, without zero-point energy, spin–orbit coupling or a Hubbard U. VASP gives the energies, forces and stresses, and our own optimiser moves the atoms and the cell, with the stress corrected for the finite cutoff.", "caveats": ["Spin–orbit coupling, which is left out, may narrow or close this gap. In our tests on 186 insulators with lead, pooled over methods from PBE and r²SCAN to hybrids and G₀W₀, it took 0.3 eV off the gap in the median, and up to 1.4."]}, "structure": {"cell": {"a": 3.896, "b": 19.213, "c": 15.661, "beta": 90.62}, "sites": [["Pb", "4e", 0.0119, 0.1359, 0.1745], ["Pb", "4e", 0.0168, 0.2407, 0.4242], ["Fe", "2a", 0, 0, 0], ["Sb", "4e", 0.4659, 0.66, 0.868], ["Sb", "4e", 0.4487, 0.5493, 0.107], ["Sb", "4e", 0.4715, 0.0708, 0.8196], ["S", "4e", 0.0052, 0.6005, 0.573], ["S", "4e", 0.0048, 0.0052, 0.2773], ["S", "4e", 0.0175, 0.102, 0.4988], ["S", "4e", 0.0271, 0.2053, 0.7259], ["S", "4e", 0.4805, 0.7278, 0.4471], ["S", "4e", 0.4848, 0.6601, 0.1886], ["S", "4e", 0.498, 0.5336, 0.4174]], "relaxed_in": "rev-vdW-DF2", "starting_structure": "a measured one from the Crystallography Open Database", "before_relaxation": {"space_group": "P2_1/c", "cell": {"a": 4.024, "b": 19.074, "c": 15.737, "beta": 91.89}, "sites": [["Pb", "4e", 0.0362, 0.1406, 0.1823], ["Pb", "4e", 0.0585, 0.2398, 0.4253], ["Fe", "2a", 0, 0, 0], ["Sb", "4e", 0.3814, 0.6591, 0.87], ["Sb", "4e", 0.3819, 0.5488, 0.1042], ["Sb", "4e", 0.4109, 0.0633, 0.8198], ["S", "4e", 0.0126, 0.6063, 0.5812], ["S", "4e", 0.031, 0.0038, 0.2859], ["S", "4e", 0.0452, 0.1021, 0.503], ["S", "4e", 0.077, 0.2036, 0.7243], ["S", "4e", 0.4301, 0.7309, 0.4479], ["S", "4e", 0.4492, 0.6591, 0.1826], ["S", "4e", 0.4767, 0.5437, 0.4042]]}}, "values": {"volume_Å3_per_atom": 23.44, "density_g_per_cm3": 5.85, "formation_energy_eV_per_atom": -0.397, "band_gap_eV": 0.31, "least_direct_gap_eV": 0.33, "magnetic_order": "none"}, "measured": ["Measured at an unlisted temperature: a = 4.024 Å, b = 19.074 Å, c = 15.737 Å and β = 91.89° (Léone et al., Solid State Sciences, 2003; COD 9012800). The relaxed volume is 2.9% smaller. In the measured cell, the relaxed fractional coordinates put the farthest atom 0.34 Å from its measured place. One Fe atom's 6 nearest S in the measured crystal lie at a mean of 2.56 Å, and in the relaxed one the same atoms lie at a mean of 2.37 Å. Either the calculation or the measurement may be at fault, since published coordinates are often much less sure than the cell."], "notes_on_the_results": {"notes": ["Relaxed Pb₄FeSb₆S₁₄: space group P2_1/c, 50 atoms in the primitive cell, 23.44 Å³ per atom, 5.85 g/cm³", "Neighbours: Pb1 has 8 S at 2.93 to 3.28 Å. Pb2 has 7 S at 2.86 to 3.28 Å. Fe has 6 S (2 at 2.24, 2 at 2.42 and 2 at 2.43 Å) [FeS₆ octahedron, angles 73 to 107°]. Sb1 has 5 S (3 at 2.49 to 2.62 and 2 at 3.04 to 3.09 Å). Sb2 and Sb3 have 5 S at 2.49 to 2.94 Å [more S from 3.43 Å]. S1 has 1 Fe at 2.24 Å, 2 Sb at 2.58 and 2.69 Å and 1 Pb at 3.05 Å. S2 has 4 Sb at 2.68 to 2.94 Å and 1 Pb at 2.98 Å. S3 has 4 Sb at 2.65 to 3.09 Å and 1 Pb at 2.91 Å. S4 has 2 Sb at 2.56 and 2.62 Å (97° apart) and 2 Pb at 3.16 and 3.28 Å. S5 and S6 have 1 Sb at 2.49 Å and 4 Pb at 2.86 to 3.28 Å. S7 has 2 Fe at 2.42 and 2.43 Å, 1 Sb at 2.53 Å and 2 Pb at 3.10 and 3.13 Å. The shortest Sb–Sb distance is 3.41 Å, Fe–Sb 3.65 Å, Pb–Fe 3.78 Å, Pb–Pb 3.90 Å and Fe–Fe 3.90 Å.", "DFT ends in this structure both from the starting structure and from a learned potential's guess.", "Formation energy: −0.397 eV per atom, from fcc Pb (space group Fm-3m), ferromagnetic bcc Fe (space group Im-3m), rhombohedral Sb (space group R-3m) and orthorhombic S₈ (space group Fddd).", "Magnetism: no moments. No lower state came from starting with parallel or opposed spins. The first, coarse run had moments, which died in the relaxation.", "Band gap (rev-vdW-DF2): 0.31 eV, indirect, from a point near k = (0.07, 0, 0.02) to a point near k = (0, 0, 0.33). At their nearest, the two edges' k-points lie 0.17 Å⁻¹ apart. The least direct gap is 0.33 eV, at a point near k = (0, 0, 0.33). Spin–orbit coupling, which is left out, may narrow or close this gap. In our tests on 186 insulators with lead, pooled over methods from PBE and r²SCAN to hybrids and G₀W₀, it took 0.3 eV off the gap in the median, and up to 1.4. Here k is in the reciprocal axes of the conventional cell."]}, "run_times": {"this_calculation": ["The learned potential PET-OMat, first guess at the structure, which DFT may not use (50 atoms): 16 s on 4 vCPUs (AMD EPYC).", "VASP, rev-vdW-DF2 single point, 10 runs (50 atoms): from 7.8 min (8 k-points, light settings) to 1.8 h (36 k-points, spin-polarised) on 32 vCPUs, summing to 6.2 h.", "The learned potential PET-OMat, finite-difference Hessian to precondition DFT's relaxation, 7 runs (50 atoms): 15 to 23 s each on 4 vCPUs, summing to 2.0 min.", "VASP, rev-vdW-DF2 relaxation, 6 runs (50 atoms): from 97 min (16 k-points, 3 steps) to 8.5 h (16 k-points, spin-polarised, 13 steps) on 32 vCPUs (AMD EPYC), summing to 37 h.", "VASP, rev-vdW-DF2 relaxation, unfinished (50 atoms, 16 k-points, spin-polarised): 10 h on 32 vCPUs (AMD EPYC).", "VASP, rev-vdW-DF2 single point with band energies (50 atoms, 16 k-points, bands at 119 k-points): 3.7 h on 32 vCPUs (AMD EPYC).", "Together these used 1820 vCPU-hours."]}}